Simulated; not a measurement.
{"formula": "BaRu2O6", "space_group": "P-31m", "property": "lattice thermal conductivity", "of": {"temperature_K": 600}, "method": {"name": "the phonons' Boltzmann equation with three-phonon, four-phonon and isotope scattering but none by spins, and wave-like tunnelling between branches, on forces from r²SCAN", "program": "The DFT code, phono3py 4.13 and FourPhonon 1.3, with our own scripts for the force constants", "known_error": "In our test of r²SCAN near 300 K on 44 crystals that are bonded in three dimensions, it lay typically 13% above single crystals' measured values and 50% above polycrystals', and one in ten was off by a factor of 2. None of those was a metal or a magnet, or held hydrogen."}, "notes": ["The crystal is taken as perfectly ordered, and any mixing of its elements on one kind of site, as in a solid solution, would usually lower the conductivity, and greatly if their masses differ widely.", "The conductivity is a mean over directions, for the perfect lattice as it is at 0 K, whether or not that survives to this temperature.", "The force constants were fitted to the forces in 100 randomly displaced supercells, with Born charges found by perturbation theory with PBEsol+U, on the crystal as relaxed in that, with a U of 3.5 eV on Ru.", "The forces are those of the antiferromagnetic state that was calculated, at 0 K. Heat that the spins carry is left out, and so is their scattering of phonons. That scattering would lower the lattice's part, above all where the spins are disordered. In our test at 300 K, MnF₂, MnO and MnTe, and NiO and Fe₂O₃ with a U, came out at 0.7 to 1.4 times their measured conductivities, but Cr₂O₃ at 3.4 times.", "The strongest bonds set the cubic forces' share, which says little of a loosely held atom.", "The carriers' medians are weighted by the heat that each mode carries, and that of the free path needn't be the product of the other two. These medians follow whichever modes still carry the heat, so more scattering can raise them.", "The carriers' speed along a direction is only its part that way, and the figures that name no direction are of the mean.", "Branches are counted from the lowest at each wavevector.", "The phonons' mesh has 1,089 wavevectors, and a listed mode's share of the heat is that of all its equivalent wavevectors together. The modes nearest Γ also stand for the longer waves that the mesh misses, so their shares, and those of the lowest frequencies, depend on the mesh.", "Tunnelling between branches is in the conductivity, and is left out of the shares of the heat and of the medians.", "The grains' walls are taken to scatter every phonon. The values by axis within one grain have the bulk crystal's tunnelling.", "The heat capacity and the diffusivity too are the vibrations' alone.", "Wavevectors q are in the reciprocal axes of the conventional cell.", "The remaining notes are on the crystal's structure and ground state.", "r²SCAN can choose the wrong magnetic order, or give one to a crystal that really has none."], "caution": "Some of these results are doubtful; see the notes after them.", "structure": {"cell": {"a": 5.248, "c": 5.636}, "sites": [["Ba", "1a", 0, 0, 0], ["Ru", "2d", "1/3", "2/3", 0.5], ["O", "6k", 0.385, 0, 0.3123]], "relaxed_in": "r²SCAN", "starting_structure": "a calculated one from the Open Quantum Materials Database"}, "values": {"conductivity_W_per_m_K": 3.1, "conductivity_by_axis_W_per_m_K": {"a": 3.9, "b": 3.9, "c": 1.6}, "isotopically_pure_conductivity_W_per_m_K": 3.1, "conductivity_in_100_nm_grains_W_per_m_K": 2.8, "conductivity_by_axis_within_one_100_nm_grain_W_per_m_K": {"a": 3.5, "b": 3.5, "c": 1.3}, "frequency_below_which_heat_is_carried_in_100_nm_grains_cm-1": {"50%": 81, "90%": 289}, "percent_of_heat_by_the_lowest_three_branches_in_100_nm_grains": 53, "lattice_thermal_diffusivity_mm2_per_s": 1.2, "isochoric_heat_capacity_MJ_per_m3_K": 2.58, "heat_carriers": {"median_free_path_nm": 6.4, "median_speed_km_per_s": 2.5, "median_lifetime_ps": 3.3, "percent_of_heat_capacity_that_carries_half_the_heat": 4.2}, "heat_carriers_along_the_best_direction": {"median_speed_km_per_s": 2.1, "median_lifetime_ps": 2.8, "percent_of_heat_capacity_that_carries_half_the_heat": 2.8}, "heat_carriers_along_the_worst_direction": {"median_speed_km_per_s": 1.7, "median_lifetime_ps": 5.2, "percent_of_heat_capacity_that_carries_half_the_heat": 0.67}, "frequency_below_which_heat_is_carried_cm-1": {"50%": 71, "90%": 282}, "percent_of_heat_by_frequency_cm-1": {"0 to 50": 31, "50 to 100": 31, "100 to 150": 11, "150 to 200": 10, "200 to 250": 2, "250 to 300": 9, "300 to 350": 2, "over 350": 4}, "percent_of_heat_by_branch": {"1": 19, "2": 20, "3": 19, "4": 3, "5": 3, "6": 10, "7 to 27": 26}, "modes_that_carry_the_most_heat": [{"branch": 3, "at": "q = (1/11, 0, 0)", "equivalent_wavevectors": 6, "frequency_cm-1": 40, "speed_km_per_s": 5.8, "lifetime_ps": 16, "percent_of_heat": 5.5}, {"branch": 3, "at": "q = (1/11, 0, 1/9)", "equivalent_wavevectors": 12, "frequency_cm-1": 48, "speed_km_per_s": 5.2, "lifetime_ps": 6.0, "percent_of_heat": 3.1}, {"branch": 2, "at": "q = (1/11, 0, 1/9)", "equivalent_wavevectors": 12, "frequency_cm-1": 26, "speed_km_per_s": 2.7, "lifetime_ps": 19, "percent_of_heat": 2.6}, {"branch": 1, "at": "q = (1/11, 0, 1/9)", "equivalent_wavevectors": 12, "frequency_cm-1": 24, "speed_km_per_s": 3.2, "lifetime_ps": 9.0, "percent_of_heat": 1.7}, {"branch": 3, "at": "q = (0, 0, 1/9)", "equivalent_wavevectors": 2, "frequency_cm-1": 29, "speed_km_per_s": 4.2, "lifetime_ps": 22, "percent_of_heat": 1.6}, {"branch": 2, "at": "q = (1/11, 1/11, 0)", "equivalent_wavevectors": 6, "frequency_cm-1": 33, "speed_km_per_s": 2.9, "lifetime_ps": 18, "percent_of_heat": 1.2}, {"branch": 3, "at": "q = (1/11, 1/11, 0)", "equivalent_wavevectors": 6, "frequency_cm-1": 65, "speed_km_per_s": 4.3, "lifetime_ps": 6.1, "percent_of_heat": 0.9}, {"branch": 3, "at": "q = (1/11, 0, 2/9)", "equivalent_wavevectors": 12, "frequency_cm-1": 63, "speed_km_per_s": 3.8, "lifetime_ps": 4.0, "percent_of_heat": 0.9}], "heat_capacity_weighted_anharmonic_linewidth_percent_of_frequency": 3.0, "cubic_forces_at_classical_thermal_displacements_percent_of_harmonic": 23, "four_phonon_percent_of_heat_carrying_phonons_scattering": 14, "tunnelling_percent_of_conductivity": 11}, "ground_state": {"method": "r²SCAN", "program": "dft", "energy_above_hull_meV_per_atom": 0, "magnetic_order": "antiferromagnetic"}, "notes_on_the_results": {"notes": ["The conductivity would be 16% higher without four-phonon scattering, and 1% lower in the relaxation-time approximation.", "Our own correction for the longest sound waves, which phono3py's mesh samples poorly, gives 6% of the conductivity.", "Tunnelling isn't calculated again for the mean values without four-phonon scattering, with one isotope of each element and in grains, but is held at 0.35 W/(m K).", "By the fitted force constants, the lowest optical mode at Γ is 93 cm⁻¹, moving the atoms mostly perpendicular to c, with 68% of its kinetic energy on Ba, 21% on Ru and 11% on O; and the lowest mode of the waves that double the cell, at L, is 37 cm⁻¹, moving the atoms mostly perpendicular to c, with 49% of its kinetic energy on Ba, 30% on Ru and 20% on O. Under 40 cm⁻¹ the fit can be off by tens of cm⁻¹, and can hide a weak instability.", "A separate calculation of its harmonic spectrum, by frozen waves, found no imaginary mode at its own wavevectors.", "The remaining notes are on the crystal's structure and ground state.", "Without a U, the gap in r²SCAN of a compound with moments on an open d shell can be several times too narrow.", "The ground state leaves out spin–orbit coupling, which is strong on Ru, and can change or remove the moments, and with them the order and any gap."]}, "run_times": {"this_property": ["Drawing of randomly displaced supercells: 1 s on 4 vCPUs (AMD EPYC).", "r²SCAN single point, 102 runs (spin-polarised): from 11 s (27 atoms, 24 k-points) to 45 s (45 atoms, 16 k-points) on 16 vCPUs, summing to 35 min.", "r²SCAN single point, 2 runs (27 atoms, 12 k-points, spin-polarised): 18 to 19 s each on 4 vCPUs (AMD EPYC).", "PBEsol+U single point, 2 runs (9 atoms, spin-polarised): 9 s (81 k-points) and 17 s (7×7×7 k-mesh) on 4 vCPUs (AMD EPYC).", "PBEsol+U relaxation (9 atoms, 81 k-points, spin-polarised, 6 steps): 13 s on 4 vCPUs (AMD EPYC).", "PBEsol+U single point with band energies, 3 runs (9 atoms, 7×7×7 k-mesh, spin-polarised): from 16 s (bands at 16 k-points) to 28 s (bands at 66 k-points) on 4 vCPUs (AMD EPYC), summing to 67 s.", "PBEsol+U DFPT permittivity and Born charges with their ground state (9 atoms, 6×6×6 k-mesh, 6×6×6 k-mesh for the field's response in a reduced basis, 800-point k-mesh for the sum of the electric susceptibility, spin-polarised): 1.9 min on 16 vCPUs (AMD EPYC).", "phono3py and FourPhonon, phonon Boltzmann transport with three-phonon scattering and randomly sampled four-phonon processes, after a fit of force constants to given forces (9 atoms, 1,089 three-phonon q-points): 4.0 min on 16 vCPUs (AMD EPYC).", "Together these used 11 vCPU-hours."]}}